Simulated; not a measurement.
{"property": "capture of carriers at a defect's level", "host": "monoclinic HfO₂", "formula": "HfO2", "space_group": "P2_1/c", "defect": "S on a site of O next to S on a site of O", "symbol": "S_O–S_O", "level": "(+2/+1)", "lies_on": "site 2 of O's 2 kinds (3 Hf at a mean 2.08 Å in the crystal) and site 2 of O's 2 kinds (3 Hf at a mean 2.08 Å in the crystal)", "series": ["Capture at the levels of S_O–S_O in monoclinic HfO₂", "Capture at the (+2/+1) level of S_O in monoclinic HfO₂, alone and with a neighbouring defect"], "method": "Every value is calculated by DFT, and not measured, in our plane-wave PAW DFT code. Each is under its method's name: the screened hybrid HSE06; DD-r²SCAN, which is r²SCAN with a share of 1/ε∞ = 0.22 of unscreened exact exchange; the middle-range hybrid HISS; or plain r²SCAN, whose gap is too narrow. The cell has 144 sites, on r²SCAN's lattice, with one mean-value k-point and smooth cutoffs centred on 510 eV (HSE06 and HISS) and 540 eV (DD-r²SCAN and r²SCAN). Each charge's start came from a search of many sites, shapes and spins in r²SCAN and HSE06, on an earlier build. HSE06 relaxed those starts. To find two states that a downhill path joins, one charge's structure is then given the other charge and relaxed. Each method relaxed both states at those spins, and followed each along the line through the minima, with closed shells kept unpolarised. Lower electronic states were searched for at both minima's structures, and not at the other points. The points take a looser SCF tolerance than the default, which moved a test's energy by under 0.2 meV. Where the carrier leaves its orbital on the defect, the difference of the two curves is extended as a straight line. Levels have Kumagai and Oba's correction (Phys. Rev. B 89, 195205), and count from that method's own band edges. The ions beyond the cell are added, as a second vibration that a point charge displaces, to the relaxation energies, Huang–Rhys factors, light, barriers and cross-sections. Cross-sections follow Alkauskas, Yan and Van de Walle (Phys. Rev. B 90, 075202), on each method's anharmonic curves. All take HSE06's electron–phonon coupling with the bands within 26 meV of the edge, uncorrected for the cell's charge, and a point charge's Sommerfeld factor at HSE06's harmonic mean mass. That analysis is by our own code. There is no spin–orbit coupling, dispersion term, vibrational entropy or narrowing of the gap by vibrations.", "lab_check": {"result": "This kind missed most of the marks that were set before it was compared with measurements. Only its levels passed. The figures are HSE06's, mostly for Si, Ge and GaN, and no gate oxide or silicon nitride was checked.", "levels": "Passed in HSE06 and DD-r²SCAN, and missed in the other two. 55 of 57 were found, and missed by 0.13 eV on average (10% of the gap), and by up to 0.67. DD-r²SCAN's missed by 0.13, HISS's by 0.18 and r²SCAN's by 0.28. Differences within a host missed by 0.14 eV, which is 90% of their mean size, though those over 0.2 eV had the right sign in 93% of pairs. The only three in oxides (Ga₂O₃ and ZnO) were all about 0.4 eV too shallow (34 to 71% of their depth). HSE06's gaps of GaN and AlN are 8% too narrow, and the other hybrids' 5 to 16% too wide. Oxides' gaps may be further off.", "relaxation_energies": "Missed. 20 were too large by 0.17 eV on average (53% of the measured mean), as an offset and not a factor, and the other hybrids' were larger still. In GaN about 0.07 eV of that comes from how the measured ones are defined. Changes within a host were good to 28%, and those over 0.1 eV had the right sign in 96% of pairs. Ten phonon energies were 37% too low, largely as they leave out the ions beyond the cell.", "light": "Missed. All 16 energies were too low, by 0.45 eV on average (17%; DD-r²SCAN's missed by 12% and HISS's by 11%) and by up to 1.3 in ZnO, though changes over 0.2 eV within a host all had the right sign. Ten widths in GaN were within 11% on average, but their order was unreliable.", "cross_sections": "Missed badly. 30 of 44 got a value. The 16 that release under three times their relaxation energy were off by a median factor of 10, and by up to 10⁵. The other 14 were off by a median factor of about 6,000, and by up to 10¹⁰ or more, nearly all too low, as were all 7 at attractive centres.", "barriers": "Missed. The cross-sections' own had a value for only 11, which missed by 0.02 eV on average, or as much as their size. Of the 16 classical barriers on the curves, 8 were under 0.1 eV, and the rest were 0.12 to 2.3 eV. So a high barrier or a small cross-section here doesn't show that the real capture is slow."}, "known_error": "A random sample, of 69 levels of 25 defects, was repeated in HSE06 in a cell about twice as large, at one k-point. In gaps over 2 eV the levels moved by 0.3% of the gap on average, the relaxation energies by 1.5% of their mean and the barriers by 5% of theirs. In narrower gaps those were 1.3%, 7% and 27%, the last mostly in a few cases. Cross-sections typically moved under twofold, but at worst by over 10⁵ (in Ge). By the later, fuller set of those repeats, about one in nine distances between the minima, and one in seven Huang–Rhys factors, moved by 10% or more. Searching 26 crossings in all coordinates changed their barriers by about 20% of their mean, and lowered 5 by over 0.1 eV. In a small cell, VASP's HSE06 repeated 172 sums of the two relaxation energies to 0.3% of their mean in the wider gaps, and to 0.5% in the narrower. In one more it ended in another electronic state, and was 55% higher. A barrier that rests on an extended curve is rough. Searching 61 defects again, with three times the random moves, found a lower state at 7 of their 183 stable charges (4%).", "definitions": "Q is the mass-weighted distance along the straight line from the higher charge's minimum (x = 0) to the lower's (x = 1). A charge's relaxation energy is its energy at the other's structure above its own minimum. Its phonon energy is from the cell's curvature along Q about that minimum, and its Huang–Rhys factor counts the phonons in its relaxation. A barrier on the curves is the least classical energy at which the two states meet, with the carrier at its band's edge. Tunnelling or a crossing off the line can make a real activation energy far lower, and a repulsive centre's field adds to it. Marcus's is (released − λ)²/4λ, for the mean relaxation energy λ, where the two are within twofold. A capture is inverted if it releases more than the final charge's relaxation energy. Light's energies are vertical ones, between the level and that band's edge. They're given where they lie in the gap and both charges keep the carrier on the defect, and don't show that it glows. A width is at half height, for a Gaussian. It takes one vibration along the line for all those in the cell, and so is narrower than they would give wherever soft and stiff ones both take part. A cross-section is for direct capture by many phonons alone, into one final structure, and is the coefficient over √(3kT/m), with the density-of-states mass. It leaves out capture through excited or hydrogen-like states, other vibrations, Auger capture and light, so a real one can be far larger. The carrier is taken to be in its band, though many oxides trap holes by themselves. A host's atom between the sites, with an empty site beside it, has sometimes just swung aside by about 1 Å, with its bonds whole. A small v is a vacancy.", "notes_with_values_in_HSE06_unless_they_name_another_method": ["In this host HSE06 traps a hole with no defect, about 0.11 eV from its band's edge. So a defect binds one only by as much as its level is deeper than that.", "Some of these results are doubtful; see the notes after them."], "band_gap_eV": {"HSE06": 5.72, "DD-r²SCAN": 6.58, "HISS": 6.58, "r²SCAN": 4.59}, "level_above_valence_band_eV": {"HSE06": 2.67, "DD-r²SCAN": 3.05, "HISS": 3.26, "r²SCAN": 1.84}, "distance_between_the_minima_u½Å": {"HSE06": 3.34, "DD-r²SCAN": 3.32, "HISS": 3.32, "r²SCAN": 3.39}, "longest_move_of_an_atom_Å": {"HSE06": 0.3, "DD-r²SCAN": 0.31, "HISS": 0.31, "r²SCAN": 0.29}, "part_of_each_relaxation_energy_from_ions_beyond_the_cell_eV": 0.28, "states": [{"charge": 2, "net_spin_μB": 0, "structure_in_HSE06": "One S lies 0.57 Å from a 3-fold site of O, with 1 S at 2.06 Å, 3 Hf at 2.42 to 2.63 Å and 6 O at 2.64 to 2.89 Å. One S lies between the sites, with 1 S at 2.06 Å, 4 Hf at 2.42 to 3.02 Å and 7 O at 2.72 to 3.03 Å. A 3-fold site of O is empty, 2.90 Å from the S and 1.13 Å from the S. Those two atoms are 2.06 Å apart. Of the host's other atoms, these have drawn together: Hf–O from 3.57 to 2.85 Å. Only an atom's twelve nearest neighbours are counted, and others may be as near as the last.", "relaxation_energy_eV": {"HSE06": 1.69, "DD-r²SCAN": 1.76, "HISS": 1.91, "r²SCAN": 1.49}, "phonon_energy_meV": {"HSE06": 43, "DD-r²SCAN": 44, "HISS": 46, "r²SCAN": 41}, "Huang_Rhys_factor": {"HSE06": 36.0, "DD-r²SCAN": 37.0, "HISS": 39.0, "r²SCAN": 33.0}}, {"charge": 1, "net_spin_μB": 1, "structure_in_HSE06": "One S lies 0.76 Å from a 3-fold site of O, with 4 Hf at 2.42 to 3.03 Å, 1 S at 2.55 Å and 7 O at 2.59 to 3.00 Å. One S lies 0.85 Å from a 3-fold site of O, with 4 Hf at 2.41 to 3.07 Å, 1 S at 2.55 Å and 7 O at 2.77 to 3.06 Å. Those two atoms are 2.55 Å apart. Only an atom's twelve nearest neighbours are counted, and others may be as near as the last.", "relaxation_energy_eV": {"HSE06": 1.72, "DD-r²SCAN": 1.78, "HISS": 1.85, "r²SCAN": 1.63}, "phonon_energy_meV": {"HSE06": 30, "DD-r²SCAN": 31, "HISS": 32, "r²SCAN": 29}, "Huang_Rhys_factor": {"HSE06": 51.0, "DD-r²SCAN": 52.0, "HISS": 53.0, "r²SCAN": 50.0}}], "electron_capture": {"reaction": "S_O–S_O(+2) + e⁻ → S_O–S_O(+1)", "centre": "attractive", "energy_released_eV": {"HSE06": 3.05, "DD-r²SCAN": 3.53, "HISS": 3.32, "r²SCAN": 2.75}, "barrier_rests_on_an_extended_curve_in": "HSE06, HISS and r²SCAN", "Marcus's_barrier_eV": {"HSE06": 0.27, "DD-r²SCAN": 0.44, "HISS": 0.28, "r²SCAN": 0.23}, "emitted_light_eV": {"HSE06": 1.33, "DD-r²SCAN": 1.75, "HISS": 1.47, "r²SCAN": 1.12}, "its_width_at_0_K_eV": {"HSE06": 0.61, "DD-r²SCAN": 0.62, "HISS": 0.64, "r²SCAN": 0.59}, "absorbed_light_that_frees_the_carrier_eV": {"HSE06": 4.74, "DD-r²SCAN": 5.3, "HISS": 5.22, "r²SCAN": 4.24}, "doubts_on_the_cross_section": "An attractive centre often captures much faster through its hydrogen-like states.", "direct_multiphonon_cross_section_at_300_K_cm²": {"HSE06": 1.2e-17, "DD-r²SCAN": 4.6e-20, "HISS": 3.3e-18, "r²SCAN": 1.5e-16}, "its_range_among_the_hybrids_in_decades": 2.4, "in_HSE06": {"coupling_eV_per_u½Å": 0.013, "coupling_taken_at": "S_O–S_O(+1)", "Sommerfeld_factor_at_300_K": 21.0, "coefficient_at_300_K_cm³_per_s": 1.1e-10, "cross_section_cm²": {"150 K": 7.3e-18, "450 K": 2.8e-17}, "its_activation_energy_near_300_K_eV": 0.04}}, "hole_capture": {"reaction": "S_O–S_O(+1) + h⁺ → S_O–S_O(+2)", "centre": "repulsive", "energy_released_eV": {"HSE06": 2.67, "DD-r²SCAN": 3.05, "HISS": 3.26, "r²SCAN": 1.84}, "barrier_on_the_curves_eV": {"r²SCAN": 0.03}, "Marcus's_barrier_eV": {"HSE06": 0.14, "DD-r²SCAN": 0.23, "HISS": 0.25, "r²SCAN": 0.01}, "emitted_light_eV": {"HSE06": 0.98, "DD-r²SCAN": 1.28, "HISS": 1.35, "r²SCAN": 0.34}, "its_width_at_0_K_eV": {"HSE06": 0.54, "DD-r²SCAN": 0.56, "HISS": 0.58}, "absorbed_light_that_frees_the_carrier_eV": {"HSE06": 4.39, "DD-r²SCAN": 4.83, "HISS": 5.11, "r²SCAN": 3.47}, "doubts_on_the_cross_section": "With the coupling at S_O–S_O(+1) instead, HSE06 gives 5.3e-22 cm².", "direct_multiphonon_cross_section_at_300_K_cm²": {"HSE06": 1e-19, "DD-r²SCAN": 3.2e-21, "HISS": 3e-21, "r²SCAN": 1.2e-17}, "its_range_among_the_hybrids_in_decades": 1.5, "in_HSE06": {"coupling_eV_per_u½Å": 0.021, "coupling_taken_at": "S_O–S_O(+2)", "Sommerfeld_factor_at_300_K": 0.0014, "coefficient_at_300_K_cm³_per_s": 6.6e-13, "cross_section_cm²": {"150 K": 3.9e-21, "450 K": 7.2e-19}, "its_activation_energy_near_300_K_eV": 0.13}}, "agreement_between_methods": {"the_level_lies": {"in the gap's lower half": "HSE06, DD-r²SCAN, HISS and r²SCAN"}, "the_lower_barrier_on_the_curves_is": {"the hole's": "HSE06, DD-r²SCAN, HISS and r²SCAN"}, "the_electron's_capture_is": {"inverted": "HSE06, DD-r²SCAN, HISS and r²SCAN"}, "the_hole's_capture_is": {"inverted": "HSE06, DD-r²SCAN, HISS and r²SCAN"}, "range_of_λ_among_the_hybrids_as_percent_of_its_mean": 10}, "atoms_in_HSE06": {"orbital_that_takes_the_carrier": "By Löwdin's projections at x = 0.5 and one k-point, which can make like atoms differ, it has 38% on S1 (mostly p), 30% on S2 (mostly p) and 10% on Hf2 (mostly d), and 2% on the half of the atoms that is furthest from the defect.", "bonds_and_near_distances_that_change_most_Å_from_+2_to_+1": ["S1–S2 2.058 → 2.547", "Hf2–S2 2.836 → 2.549", "Hf8–S1 3.630 → 3.423", "Hf7–S1 3.456 → 3.267", "Hf6–S1 3.215 → 3.030", "Hf1–S2 2.767 → 2.601"], "columns": "atom | place at x = 0, in Å from the defect's middle | move to x = 1, in Å | moments at x = 0 and 1, in μB | Bader charges likewise", "nearest_atoms": ["S1 | 0.46 -1.57 0.07 | 0.15 -0.19 -0.08 | 0.00 0.42 | -0.56 -0.82", "S2 | -0.25 0.35 0.32 | -0.09 0.25 -0.14 | 0.00 0.26 | -0.67 -0.98", "Hf1 | -0.89 0.51 -2.36 | 0.00 0.00 0.01 | 0.00 0.01 | 2.73 2.71", "Hf2 | -1.50 2.89 0.41 | 0.01 -0.02 -0.01 | 0.00 0.08 | 2.73 2.70", "O1 | -2.31 1.70 -1.25 | -0.10 0.01 -0.04 | 0.00 0.01 | -1.42 -1.41", "Hf3 | 2.11 0.28 -0.20 | -0.10 -0.01 0.03 | 0.00 0.03 | 2.58 2.57", "Hf4 | -1.71 -2.62 0.31 | 0.06 0.05 -0.01 | 0.00 0.01 | 2.68 2.68", "O2 | 1.01 -0.25 -2.18 | -0.01 0.00 -0.04 | 0.00 0.00 | -1.36 -1.36", "Hf5 | 1.09 -2.08 2.57 | 0.00 0.01 -0.03 | 0.00 0.01 | 2.73 2.72", "O3 | -0.33 -4.05 -0.33 | -0.04 -0.09 0.02 | 0.00 0.04 | -1.34 -1.34", "O4 | 0.37 3.66 0.49 | -0.02 0.06 0.05 | 0.00 0.01 | -1.37 -1.37", "O5 | 0.18 2.15 -2.91 | -0.01 0.01 0.00 | 0.00 0.00 | -1.36 -1.36", "O6 | -0.71 2.19 2.27 | -0.05 0.07 0.10 | 0.00 0.01 | -1.35 -1.35", "O7 | 2.71 -0.88 1.50 | 0.00 0.00 0.01 | 0.00 0.00 | -1.40 -1.41", "Hf6 | 1.96 -1.99 -2.75 | -0.01 0.00 0.03 | 0.00 0.01 | 2.77 2.77", "Hf7 | 3.78 -2.50 0.33 | -0.01 0.00 0.00 | 0.00 0.01 | 2.77 2.77", "Hf8 | 1.48 -5.04 -0.11 | 0.00 -0.02 0.00 | 0.00 0.01 | 2.78 2.77"]}, "curves_in_HSE06": {"columns": "x | Q in u½Å | the cell's energy in eV above its own minimum, of S_O–S_O(+2) | of S_O–S_O(+1). Brackets mark a point that the curve leaves out, as one charge's electrons are changing their state there or before it, and a dash one that wasn't obtained.", "points": ["-0.80 | -2.67 | 2.658 | –", "-0.63 | -2.10 | 1.448 | –", "-0.45 | -1.49 | 0.640 | (3.225)", "-0.27 | -0.90 | 0.208 | 2.432", "0.00 | 0.00 | 0.000 | 1.433", "0.25 | 0.83 | 0.129 | 0.768", "0.50 | 1.67 | 0.449 | 0.326", "0.75 | 2.50 | 0.890 | 0.078", "1.00 | 3.34 | 1.405 | 0.000", "1.33 | 4.45 | 2.163 | 0.127", "1.72 | 5.76 | 3.152 | 0.592", "2.12 | 7.07 | 4.298 | 1.416", "2.50 | 8.36 | (5.688) | 2.638"]}, "host_crystal": {"primitive_cell_Å": ["5.1136 0.0000 -0.0068", "0.0000 5.1816 0.0000", "-0.8647 0.0000 5.2237"], "supercell_matrix": [[-1, 2, -1], [1, 2, 1], [2, -1, -1]], "nearest_image_Å": 12.4, "means_over_directions_in_r²SCAN": {"optical_permittivity": 4.55, "static_permittivity": 17.6, "mean_longitudinal_optical_phonon_meV": 83}, "masses_of_one_band_and_valley_in_HSE06": {"electron": {"density_of_states": 1.6, "harmonic_mean": 1.3}, "hole": {"density_of_states": 3.1, "harmonic_mean": 2.7}}}, "notes_on_the_results": {"notes_with_values_in_HSE06_unless_they_name_another_method": ["In S_O–S_O(+2), S has left its site.", "S_O–S_O(+1) is never the lowest charge (a negative U), by at least 0.20 eV: +2 and 0 are equal at 2.47 eV from the valence band's edge."]}, "run_times": ["HSE06 relaxation and search for lower electronic states in our DFT code, 3 runs (144 atoms): 29 to 36 s each on one H100.", "HSE06 in our DFT code: both charges' relaxations, the points of both curves, and the searches for lower electronic states (144 atoms): 219 s on one H100.", "HSE06 relaxation of the perfect supercell, and band edges in the primitive cell, in our DFT code (144 atoms): 19 s on one H200.", "HSE06 electron–phonon couplings with the band edges in our DFT code (144 atoms): 154 s on one H100.", "DD-r²SCAN in our DFT code: both charges' relaxations, the points of both curves, and the searches for lower electronic states (144 atoms): 316 s on one H100.", "DD-r²SCAN relaxation of the perfect supercell, and band edges in the primitive cell, in our DFT code (144 atoms): 17 s on one H200.", "HISS in our DFT code: both charges' relaxations, the points of both curves, and the searches for lower electronic states (144 atoms): 284 s on one H100.", "HISS relaxation of the perfect supercell, and band edges in the primitive cell, in our DFT code (144 atoms): 49 s on one H200.", "r²SCAN in our DFT code: both charges' relaxations, the points of both curves, and the searches for lower electronic states (144 atoms): 1,300 s on 32 vCPUs (AMD EPYC 9755).", "r²SCAN relaxation of the perfect supercell, and band edges in the primitive cell, in our DFT code (144 atoms): 20 s on 32 vCPUs (AMD EPYC)."]}